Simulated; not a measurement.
{"formula": "Cs2LiTiCl6", "space_group": "Immm", "property": "band gap", "method": {"name": "HSE06, without phonons or spin–orbit coupling", "program": "dft", "known_error": "In our tests on 44 magnetic insulators of 3d metals, HSE06 missed the measured gap, mostly an edge of absorption, by 0.7 eV on average, and was usually too wide."}, "notes": ["Excitations within a partly filled d shell can absorb light far below this gap.", "Coordinates of k are in the reciprocal axes of the conventional cell.", "The remaining notes are on the crystal's structure and ground state.", "r²SCAN+U+rVV10 can choose the wrong magnetic order, or give one to a crystal that really has none.", "A U can give moments to a compound with one d electron that really has none, as it does the metal SrVO₃, and VO₂, whose ions really pair.", "With a U, an order of the d orbitals can distort a crystal far more than it really does."], "caution": "The crystal's structure or ground state is in some doubt; see the notes after the results.", "structure": {"cell": {"a": 7.117, "b": 7.165, "c": 10.124}, "sites": [["Cs", "4i", 0, 0, 0.251], ["Li", "2b", 0, 0.5, 0.5], ["Ti", "2d", 0.5, 0, 0.5], ["Cl", "4j", 0.5, 0, 0.2562], ["Cl", "8n", 0.2402, 0.2577, 0]], "relaxed_in": "r²SCAN+U+rVV10 (U = 1.4 eV on Ti)", "starting_structure": "a calculated one from the Alexandria database"}, "values": {"band_gap_eV": 2.56, "gap_type": "direct", "valence_top_at": "zone-boundary point k = (0, 0, 1)", "conduction_bottom_at": "zone-boundary point k = (0, 0, 1)", "least_direct_gap_eV": 2.56, "sizes_of_the_largest_moments_within_atomic_spheres_μB": {"Ti": 0.83}}, "ground_state": {"method": "r²SCAN+U+rVV10", "program": "dft", "energy_above_hull_meV_per_atom": 0, "band_gap_eV": 1.55, "magnetic_order": "ferromagnetic", "kind_of_order_is_decided_in_this_method": false}, "notes_on_the_results": {"notes": ["Both edges belong to the majority spin.", "The remaining notes are on the crystal's structure and ground state.", "The crystal's structure is within 0.1 Å of space group Fm-3m.", "The crystal's relaxation began in space group Fm-3m with 10 atoms in the primitive cell, and didn't keep that symmetry.", "The magnetic order is undecided, since the lowest states are too close to rank with confidence. The spins lie 7.1 Å or more apart and hardly couple, so they would be paramagnetic at all but the lowest temperatures.", "The gap depends on the order: in r²SCAN+U+rVV10 and on the same k-points, another state, with opposed spins and no net moment, has a gap that is 0.20 eV wider."]}, "run_times": {"this_property": ["HSE06 single point with band energies (10 atoms, 3×3×3 k-mesh, bands at 5 k-points, spin-polarised): 26 s on 16 vCPUs (Intel Xeon)."]}}